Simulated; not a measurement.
{"formula": "Ti5V(PO4)6", "space_group": "P1", "property": "band gap", "method": {"name": "HSE06, without phonons or spin–orbit coupling", "program": "dft", "known_error": "In our tests on seven magnetic oxides of Ti or V, HSE06's gap was 0.9 to 2.2 eV wider than the measured one."}, "notes": ["Whether the gap is direct is judged in the zone of the magnetic cell, which is twice as large as the crystal's primitive cell and folds its bands.", "HSE06 can hold up moments and open a false gap in a compound that is really a metal, as many with one d electron or a mixed valence are.", "The remaining notes are on the crystal's structure and ground state.", "r²SCAN+U can choose the wrong magnetic order, or give one to a crystal that really has none.", "With a U, an order of the d orbitals can distort a crystal far more than it really does."], "caution": "The crystal's structure or ground state is in some doubt; see the notes after the results.", "structure": {"cell": {"a": 8.364, "b": 8.408, "c": 8.456, "alpha": 61.93, "beta": 62.29, "gamma": 62.3}, "sites": [["Ti", "1a", 0, 0, 0], ["Ti", "1a", 0.1412, 0.1419, 0.1413], ["Ti", "1a", 0.3562, 0.3578, 0.3539], ["Ti", "1a", 0.4977, 0.4999, 0.4968], ["Ti", "1a", 0.6401, 0.6393, 0.6393], ["V", "1a", 0.8548, 0.8587, 0.8562], ["P", "1a", 0.0398, 0.748, 0.4559], ["P", "1a", 0.2455, 0.5468, 0.9532], ["P", "1a", 0.4558, 0.0401, 0.7458], ["P", "1a", 0.5462, 0.9564, 0.2457], ["P", "1a", 0.7476, 0.457, 0.0392], ["P", "1a", 0.9547, 0.2456, 0.5439], ["O", "1a", 0.0511, 0.9051, 0.2573], ["O", "1a", 0.0914, 0.747, 0.9391], ["O", "1a", 0.1087, 0.3189, 0.5039], ["O", "1a", 0.1722, 0.3938, 0.9922], ["O", "1a", 0.2415, 0.5964, 0.4353], ["O", "1a", 0.255, 0.0513, 0.9006], ["O", "1a", 0.3171, 0.5043, 0.1081], ["O", "1a", 0.395, 0.9953, 0.1704], ["O", "1a", 0.3994, 0.5634, 0.7562], ["O", "1a", 0.4383, 0.24, 0.594], ["O", "1a", 0.4973, 0.8875, 0.6727], ["O", "1a", 0.5021, 0.1098, 0.3191], ["O", "1a", 0.5619, 0.7567, 0.3986], ["O", "1a", 0.5947, 0.4383, 0.2368], ["O", "1a", 0.6081, 0.9997, 0.8206], ["O", "1a", 0.6754, 0.497, 0.8857], ["O", "1a", 0.7477, 0.9454, 0.0932], ["O", "1a", 0.7543, 0.3984, 0.5613], ["O", "1a", 0.8175, 0.6124, 0.0005], ["O", "1a", 0.8883, 0.6724, 0.4932], ["O", "1a", 0.9026, 0.2571, 0.0541], ["O", "1a", 0.9426, 0.0896, 0.7427], ["O", "1a", 0.995, 0.1744, 0.3911], ["O", "1a", 0.9982, 0.8166, 0.6099]], "relaxed_in": "r²SCAN+U (U = 1.4 eV on Ti and 1 eV on V)", "starting_structure": "a calculated one from the Alexandria database"}, "values": {"band_gap_eV": 1.45, "gap_type": "direct", "least_direct_gap_eV": 1.45, "sizes_of_the_largest_moments_within_atomic_spheres_μB": {"V": 1.51, "Ti": 0.98}}, "ground_state": {"method": "r²SCAN+U", "program": "dft", "energy_above_hull_meV_per_atom": 51, "band_gap_eV": 0.59, "magnetic_order": "antiferromagnetic", "kind_of_order_is_decided_in_this_method": false}, "notes_on_the_results": {"notes": ["The remaining notes are on the crystal's structure and ground state.", "The crystal's structure is within 0.1 Å of space group R3.", "The crystal's relaxation began in space group R3 with 36 atoms in the primitive cell, and didn't keep that symmetry.", "The magnetic order is undecided, since the lowest states are too close to rank with confidence.", "Against the structure on which the magnetic orders were first compared, the lowest one's relaxation strains the crystal by up to 1.8% and shifts atoms by up to 0.14 Å."]}, "run_times": {"this_property": ["HSE06 single point with band energies (72 atoms, 8 k-points, bands at 4 k-points, spin-polarised): 3.2 min on 32 vCPUs (AMD EPYC)."]}}